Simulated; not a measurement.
{"formula": "SiAs4Se8", "space_group": "F-43m", "property": "band gap", "method": {"name": "HSE06, without phonons or spin–orbit coupling, but for the values that name the coupling", "program": "dft", "known_error": "In our tests on 150 semiconductors to which it gave 1 to 4 eV, HSE06 missed the measured gap by 0.3 eV on average, and was up to about 1 eV too narrow in ionic ones."}, "structure": {"cell": {"a": 10.911}, "sites": [["Si", "4a", 0, 0, 0], ["As", "16e", 0.3853, 0.3853, 0.3853], ["Se", "16e", 0.1207, 0.1207, 0.1207], ["Se", "16e", 0.6193, 0.6193, 0.6193]], "relaxed_in": "r²SCAN+rVV10", "starting_structure": "a calculated one from the Open Quantum Materials Database"}, "values": {"band_gap_eV": 1.03, "gap_type": "indirect", "valence_top_at": "X", "conduction_bottom_at": "L", "least_direct_gap_eV": 1.75, "least_direct_gap_at": "L", "band_gap_with_spin_orbit_eV": 0.99}, "ground_state": {"method": "r²SCAN+rVV10", "program": "dft", "energy_above_hull_meV_per_atom": 49, "band_gap_eV": 0.7, "magnetic_order": "none"}, "notes_on_the_results": {"notes": ["The gap with spin–orbit coupling is HSE06's, less the 0.04 eV that the coupling takes from the gap in r²SCAN on this structure."]}, "run_times": {"this_property": ["HSE06 single point (13 atoms, 4×4×4 k-mesh): 64 s on 16 vCPUs (AMD EPYC).", "r²SCAN single point, 2 runs (13 atoms): 5 s (3×3×3 k-mesh) and 8 s (5×5×5 k-mesh) on 4 vCPUs.", "r²SCAN single point with band energies, 2 runs (13 atoms, 4×4×4 k-mesh): 17 s (bands at 21 k-points) and 23 s (bands at 34 k-points) on 4 vCPUs (AMD EPYC).", "r²SCAN+SOC single point with band energies (13 atoms, 4×4×4 k-mesh, with a search for the band edges): 5.4 min on 16 vCPUs (Intel Xeon).", "Together these used 1.8 vCPU-hours.", "Of these, the runs added for a study of the band edges with spin–orbit coupling used 90 vCPU-minutes."]}}